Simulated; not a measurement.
{"formula": "CaSc2Au4Al", "space_group": "R-3m", "property": "Mössbauer parameters", "of": {"nucleus": "197Au"}, "method": {"name": "r²SCAN", "program": "dft", "known_error": "Those of linear gold(I) were 11 to 38% too small, and those of square-planar gold(III) up to 1.9 mm/s off, most of all where the measured one is near zero."}, "notes": ["Spin–orbit coupling is left out, which can move the gradients at and beside Au. In our tests it moved some heavy elements' by next to nothing, and Bi's in Bi₂Se₃ by over half.", "The line was fitted to shifts from −1.47 to +2.45 mm/s, so one outside that range may be further off."], "structure": {"cell": {"a": 4.678, "c": 24.953}, "sites": [["Ca", "3a", 0, 0, 0], ["Sc", "6c", 0, 0, 0.2434], ["Au", "6c", 0, 0, 0.1273], ["Au", "6c", 0, 0, 0.3945], ["Al", "3b", 0, 0, 0.5]], "relaxed_in": "r²SCAN", "starting_structure": "a calculated one from the Alexandria database"}, "values": {"sites": {"Au1": {"isomer_shift_mm_per_s": null, "quadrupole_splitting_mm_per_s": -0.24, "Vzz_1e21_V_per_m2": -2.26, "asymmetry": 0, "Vzz_axis": "along c (along its bonds to Ca and Sc)"}, "Au2": {"isomer_shift_mm_per_s": null, "quadrupole_splitting_mm_per_s": -1.3, "Vzz_1e21_V_per_m2": -12.3, "asymmetry": 0, "Vzz_axis": "along c (towards a neighbouring Al)"}}}, "ground_state": {"method": "r²SCAN", "program": "dft", "energy_above_hull_meV_per_atom": 89, "magnetic_order": "none"}, "notes_on_the_results": {"notes": ["The parameters are for atoms at rest. Velocities are for the γ ray of 77.3 keV. The splitting has the sign of eQVzz, for the ground level's tabulated quadrupole moment Q of +547 mb (Stone, IAEA, INDC(NDS)-0833, 2021). A site's number counts its element's sites in the structure's order.", "At Au1 the isomer shift comes out as +4.28 mm/s.", "At Au2 the isomer shift comes out as +6.58 mm/s.", "By Löwdin's projections in the DFT code, Au1's d orbitals hold 9.61 electrons, and dxy + dx²−y² − (dxz + dyz)/2 − dz² is −0.01, with z along the axis of Vzz; Au2's d orbitals hold 9.62 electrons, and dxy + dx²−y² − (dxz + dyz)/2 − dz² is −0.01, with z along the axis of Vzz. These counts move charge from anions to cations, so they compare only between sites with like neighbours, and to about 0.03 electron. A positive imbalance makes Vzz more positive, but uneven p orbitals, which aren't counted, often outweigh it.", "The isomer shift is against a source in Pt, from the density at the nucleus by a straight line that is fitted to the measured shifts of 12 sites. It misses those by nearly a fifth of their range, so the shift isn't given as a value."]}, "run_times": {"this_property": ["r²SCAN single point with electric field gradients (8 atoms, 2,916 k-points): 43 s on 4 vCPUs (Intel Xeon).", "r²SCAN single point with electric field gradients on a coarser k-mesh as a check (8 atoms, 1,372 k-points): 38 s on 4 vCPUs (Intel Xeon).", "r²SCAN single point (8 atoms, 578 k-points): 33 s on 4 vCPUs (Intel Xeon).", "Together these used 7.6 vCPU-minutes."]}}